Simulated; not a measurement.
{"formula": "Pd(NO3)2", "space_group": "P2_1/c", "property": "shifts of the vibrations at Γ with pressure", "method": {"name": "harmonic modes at Γ, from force constants by displacements in r²SCAN+rVV10, in cells with 2% less and more volume, with the shape and atoms relaxed", "program": "The DFT code, with our own scripts for the modes and their slopes", "known_error": "In our tests on 14 insulators without moments, half of 62 measured slopes, all under 10 cm⁻¹ per GPa, were met within 0.4, and nine in ten within 1.1."}, "notes": ["A Grüneisen parameter is −d ln ν/d ln V, and a slope is that times the frequency over the bulk modulus, both at zero pressure and 0 K.", "In our tests, two codes' Grüneisen parameters differed by up to 0.15 for lines above 170 cm⁻¹, and mostly by up to 0.4 for those from 90 to 150, and none under 90 was compared. For a line near 90 cm⁻¹ that pressure softens fast, they were −5.9 and −4.4.", "Polar modes are taken at their transverse frequencies.", "The cell's angles change too, so the axes' changes needn't add up to the volume's.", "The remaining notes are on the crystal's structure and ground state.", "In our tests on compounds of Rh, Ir, Pd, Pt or Au with oxygen or a halogen, the gap in r²SCAN+rVV10 was typically 30 to 50% narrower than HSE06's, which may itself be too wide."], "values": {"highest_mode_slope_cm-1_per_GPa": -1.0, "highest_mode_gruneisen_parameter": -0.02, "least_gruneisen_parameter_of_modes_from_50_cm-1": -0.06, "modes": [{"frequency_cm-1": 75, "symmetry": "Au", "allowed_in": "infrared", "gruneisen_parameter": 1.1, "slope_cm-1_per_GPa": 3.1, "kinetic_energy_and_motion": "Pd 62%, O 37%"}, {"frequency_cm-1": 116, "symmetry": "Au", "allowed_in": "infrared", "gruneisen_parameter": 1.8, "slope_cm-1_per_GPa": 7.9, "kinetic_energy_and_motion": "O 71%, Pd 21%"}, {"frequency_cm-1": 119, "symmetry": "Bu", "allowed_in": "infrared", "gruneisen_parameter": 0.7, "slope_cm-1_per_GPa": 3.0, "kinetic_energy_and_motion": "O 50%, Pd 44%"}, {"frequency_cm-1": 122, "symmetry": "Ag", "allowed_in": "Raman", "gruneisen_parameter": 2.4, "slope_cm-1_per_GPa": 10.8, "kinetic_energy_and_motion": "O 79%, N 21%; shifts NO₃ groups"}, {"frequency_cm-1": 125, "symmetry": "Bg", "allowed_in": "Raman", "gruneisen_parameter": 1.0, "slope_cm-1_per_GPa": 4.5, "kinetic_energy_and_motion": "O 83%, N 17%; shifts NO₃ groups"}, {"frequency_cm-1": 129, "symmetry": "Ag", "allowed_in": "Raman", "gruneisen_parameter": 1.3, "slope_cm-1_per_GPa": 6.2, "kinetic_energy_and_motion": "O 87%; shifts NO₃ groups"}, {"frequency_cm-1": 141, "symmetry": "Bu", "allowed_in": "infrared", "gruneisen_parameter": 1.5, "slope_cm-1_per_GPa": 7.9, "kinetic_energy_and_motion": "O 52%, Pd 41%"}, {"frequency_cm-1": 161, "symmetry": "Ag", "allowed_in": "Raman", "gruneisen_parameter": 1.4, "slope_cm-1_per_GPa": 8.5, "kinetic_energy_and_motion": "O 94%; turns NO₃ groups"}, {"frequency_cm-1": 165, "symmetry": "Au", "allowed_in": "infrared", "gruneisen_parameter": 0.8, "slope_cm-1_per_GPa": 5.1, "kinetic_energy_and_motion": "O 57%, Pd 32%"}, {"frequency_cm-1": 171, "symmetry": "Bg", "allowed_in": "Raman", "gruneisen_parameter": 0.93, "slope_cm-1_per_GPa": 6.0, "kinetic_energy_and_motion": "O 85%, N 15%; shifts NO₃ groups"}, {"frequency_cm-1": 187, "symmetry": "Bg", "allowed_in": "Raman", "gruneisen_parameter": 2.1, "slope_cm-1_per_GPa": 14.6, "kinetic_energy_and_motion": "O 97%; turns NO₃ groups"}, {"frequency_cm-1": 215, "symmetry": "Au", "allowed_in": "infrared", "gruneisen_parameter": 0.48, "slope_cm-1_per_GPa": 3.8, "kinetic_energy_and_motion": "O 56%, Pd 33%"}, {"frequency_cm-1": 220, "symmetry": "Bu", "allowed_in": "infrared", "gruneisen_parameter": 0.25, "slope_cm-1_per_GPa": 2.1, "kinetic_energy_and_motion": "O 60%, Pd 32%"}, {"frequency_cm-1": 226, "symmetry": "Bg", "allowed_in": "Raman", "gruneisen_parameter": 0.99, "slope_cm-1_per_GPa": 8.3, "kinetic_energy_and_motion": "O 91%; turns NO₃ groups"}, {"frequency_cm-1": 236, "symmetry": "Bu", "allowed_in": "infrared", "gruneisen_parameter": 1.05, "slope_cm-1_per_GPa": 9.2, "kinetic_energy_and_motion": "O 89%; turns NO₃ groups"}, {"frequency_cm-1": 244, "symmetry": "Au", "allowed_in": "infrared", "gruneisen_parameter": 0.66, "slope_cm-1_per_GPa": 6.0, "kinetic_energy_and_motion": "O 79%"}, {"frequency_cm-1": 245, "symmetry": "Ag", "allowed_in": "Raman", "gruneisen_parameter": 0.53, "slope_cm-1_per_GPa": 4.8, "kinetic_energy_and_motion": "O 92%; turns NO₃ groups"}, {"frequency_cm-1": 254, "symmetry": "Ag", "allowed_in": "Raman", "gruneisen_parameter": 0.96, "slope_cm-1_per_GPa": 9.1, "kinetic_energy_and_motion": "O 84%, N 16%; shifts NO₃ groups"}, {"frequency_cm-1": 269, "symmetry": "Au", "allowed_in": "infrared", "gruneisen_parameter": 0.43, "slope_cm-1_per_GPa": 4.3, "kinetic_energy_and_motion": "O 73%, Pd 27%; turns NO₃ groups"}, {"frequency_cm-1": 276, "symmetry": "Bu", "allowed_in": "infrared", "gruneisen_parameter": 0.33, "slope_cm-1_per_GPa": 3.4, "kinetic_energy_and_motion": "O 91%; turns NO₃ groups"}, {"frequency_cm-1": 289, "symmetry": "Bg", "allowed_in": "Raman", "gruneisen_parameter": 0.49, "slope_cm-1_per_GPa": 5.2, "kinetic_energy_and_motion": "O 78%, N 22%; shifts NO₃ groups"}, {"frequency_cm-1": 328, "symmetry": "Au", "allowed_in": "infrared", "gruneisen_parameter": 0.44, "slope_cm-1_per_GPa": 5.4, "kinetic_energy_and_motion": "O 48%, Pd 41%"}, {"frequency_cm-1": 339, "symmetry": "Bu", "allowed_in": "infrared", "gruneisen_parameter": 0.35, "slope_cm-1_per_GPa": 4.5, "kinetic_energy_and_motion": "Pd 47%, O 41%"}, {"frequency_cm-1": 346, "symmetry": "Bg", "allowed_in": "Raman", "gruneisen_parameter": 0.33, "slope_cm-1_per_GPa": 4.3, "kinetic_energy_and_motion": "O 94%; turns NO₃ groups"}, {"frequency_cm-1": 362, "symmetry": "Ag", "allowed_in": "Raman", "gruneisen_parameter": 0.26, "slope_cm-1_per_GPa": 3.5, "kinetic_energy_and_motion": "O 95%; turns NO₃ groups"}, {"frequency_cm-1": 406, "symmetry": "Au", "allowed_in": "infrared", "gruneisen_parameter": 0.3, "slope_cm-1_per_GPa": 4.5, "kinetic_energy_and_motion": "O 73%, Pd 23%; turns NO₃ groups"}, {"frequency_cm-1": 437, "symmetry": "Bu", "allowed_in": "infrared", "gruneisen_parameter": 0.3, "slope_cm-1_per_GPa": 4.9, "kinetic_energy_and_motion": "O 67%, Pd 29%; stretches Pd–O"}, {"frequency_cm-1": 744, "symmetry": "Bg", "allowed_in": "Raman", "gruneisen_parameter": 0.11, "slope_cm-1_per_GPa": 3.0, "kinetic_energy_and_motion": "O 95%; bends NO₃ groups"}, {"frequency_cm-1": 749, "symmetry": "Au", "allowed_in": "infrared", "gruneisen_parameter": -0.06, "slope_cm-1_per_GPa": -1.6, "kinetic_energy_and_motion": "N 77%, O 23%; bends NO₃ groups"}, {"frequency_cm-1": 749, "symmetry": "Bu", "allowed_in": "infrared", "gruneisen_parameter": -0.06, "slope_cm-1_per_GPa": -1.8, "kinetic_energy_and_motion": "N 77%, O 23%; bends NO₃ groups"}, {"frequency_cm-1": 752, "symmetry": "Ag", "allowed_in": "Raman", "gruneisen_parameter": 0.06, "slope_cm-1_per_GPa": 1.8, "kinetic_energy_and_motion": "O 63%, N 37%; bends NO₃ groups"}, {"frequency_cm-1": 752, "symmetry": "Bg", "allowed_in": "Raman", "gruneisen_parameter": -0.06, "slope_cm-1_per_GPa": -1.7, "kinetic_energy_and_motion": "N 77%, O 23%; bends NO₃ groups"}, {"frequency_cm-1": 754, "symmetry": "Ag", "allowed_in": "Raman", "gruneisen_parameter": 0.0, "slope_cm-1_per_GPa": 0.1, "kinetic_energy_and_motion": "O 54%, N 46%; bends NO₃ groups"}, {"frequency_cm-1": 765, "symmetry": "Ag", "allowed_in": "Raman", "gruneisen_parameter": 0.13, "slope_cm-1_per_GPa": 3.6, "kinetic_energy_and_motion": "O 96%; bends NO₃ groups"}, {"frequency_cm-1": 769, "symmetry": "Au", "allowed_in": "infrared", "gruneisen_parameter": 0.1, "slope_cm-1_per_GPa": 2.8, "kinetic_energy_and_motion": "O 94%; bends NO₃ groups"}, {"frequency_cm-1": 770, "symmetry": "Bu", "allowed_in": "infrared", "gruneisen_parameter": 0.11, "slope_cm-1_per_GPa": 3.1, "kinetic_energy_and_motion": "O 95%; bends NO₃ groups"}, {"frequency_cm-1": 778, "symmetry": "Bg", "allowed_in": "Raman", "gruneisen_parameter": 0.12, "slope_cm-1_per_GPa": 3.4, "kinetic_energy_and_motion": "O 96%; bends NO₃ groups"}, {"frequency_cm-1": 795, "symmetry": "Bu", "allowed_in": "infrared", "gruneisen_parameter": 0.14, "slope_cm-1_per_GPa": 4.1, "kinetic_energy_and_motion": "O 95%; bends NO₃ groups"}, {"frequency_cm-1": 797, "symmetry": "Au", "allowed_in": "infrared", "gruneisen_parameter": 0.12, "slope_cm-1_per_GPa": 3.6, "kinetic_energy_and_motion": "O 95%; bends NO₃ groups"}, {"frequency_cm-1": 1031, "symmetry": "Bu", "allowed_in": "infrared", "gruneisen_parameter": 0.13, "slope_cm-1_per_GPa": 5.0, "kinetic_energy_and_motion": "O 90%; stretches N–O"}, {"frequency_cm-1": 1034, "symmetry": "Au", "allowed_in": "infrared", "gruneisen_parameter": 0.12, "slope_cm-1_per_GPa": 4.7, "kinetic_energy_and_motion": "O 92%; stretches N–O"}, {"frequency_cm-1": 1036, "symmetry": "Bg", "allowed_in": "Raman", "gruneisen_parameter": 0.13, "slope_cm-1_per_GPa": 4.9, "kinetic_energy_and_motion": "O 94%; stretches N–O"}, {"frequency_cm-1": 1037, "symmetry": "Ag", "allowed_in": "Raman", "gruneisen_parameter": 0.12, "slope_cm-1_per_GPa": 4.7, "kinetic_energy_and_motion": "O 93%; stretches N–O"}, {"frequency_cm-1": 1190, "symmetry": "Bu", "allowed_in": "infrared", "gruneisen_parameter": 0.19, "slope_cm-1_per_GPa": 8.4, "kinetic_energy_and_motion": "N 71%, O 29%; stretches N–O antisymmetrically"}, {"frequency_cm-1": 1222, "symmetry": "Au", "allowed_in": "infrared", "gruneisen_parameter": 0.21, "slope_cm-1_per_GPa": 9.5, "kinetic_energy_and_motion": "N 72%, O 27%; stretches N–O antisymmetrically"}, {"frequency_cm-1": 1225, "symmetry": "Ag", "allowed_in": "Raman", "gruneisen_parameter": 0.21, "slope_cm-1_per_GPa": 9.4, "kinetic_energy_and_motion": "N 72%, O 28%; stretches N–O antisymmetrically"}, {"frequency_cm-1": 1323, "symmetry": "Bg", "allowed_in": "Raman", "gruneisen_parameter": 0.2, "slope_cm-1_per_GPa": 9.9, "kinetic_energy_and_motion": "N 71%, O 29%; stretches N–O antisymmetrically"}, {"frequency_cm-1": 1522, "symmetry": "Bu", "allowed_in": "infrared", "gruneisen_parameter": 0.03, "slope_cm-1_per_GPa": 2.0, "kinetic_energy_and_motion": "N 65%, O 35%; stretches N–O antisymmetrically"}, {"frequency_cm-1": 1540, "symmetry": "Bg", "allowed_in": "Raman", "gruneisen_parameter": 0.0, "slope_cm-1_per_GPa": 0.2, "kinetic_energy_and_motion": "N 65%, O 35%; stretches N–O antisymmetrically"}, {"frequency_cm-1": 1544, "symmetry": "Au", "allowed_in": "infrared", "gruneisen_parameter": 0.02, "slope_cm-1_per_GPa": 0.9, "kinetic_energy_and_motion": "N 65%, O 35%; stretches N–O antisymmetrically"}, {"frequency_cm-1": 1550, "symmetry": "Ag", "allowed_in": "Raman", "gruneisen_parameter": -0.02, "slope_cm-1_per_GPa": -1.0, "kinetic_energy_and_motion": "N 65%, O 35%; stretches N–O antisymmetrically"}], "bulk_modulus_GPa": 27, "percent_change_of_axes_for_1_percent_of_volume": {"a": 0.73, "b": 0.16, "c": 0.0}}, "structure": {"cell": {"a": 4.61, "b": 5.93, "c": 8.138, "beta": 108.53}, "sites": [["Pd", "2a", 0, 0, 0], ["N", "4e", 0.2939, 0.1848, 0.328], ["O", "4e", 0.031, 0.1935, 0.2099], ["O", "4e", 0.3315, 0.1919, 0.9614], ["O", "4e", 0.5015, 0.0684, 0.3171]], "relaxed_in": "r²SCAN+rVV10", "starting_structure": "a calculated one from the Materials Project"}, "ground_state": {"method": "r²SCAN+rVV10", "program": "dft", "energy_above_hull_meV_per_atom": 0, "magnetic_order": "none"}, "notes_on_the_results": {"notes": ["A separate calculation of its harmonic spectrum, by frozen waves, found no imaginary mode at its own wavevectors."]}, "run_times": {"this_property": ["r²SCAN+rVV10 relaxation in a fixed cell, 7 runs (18 atoms, 200 k-points): from 10 s (1 step) to 26 s (6 steps) on 16 vCPUs (AMD EPYC), summing to 1.9 min.", "r²SCAN+rVV10 finite-difference Γ-point phonons with their ground state, 2 runs (18 atoms, 72 k-points): 1.8 to 1.9 min each on 16 vCPUs (AMD EPYC).", "r²SCAN+rVV10 finite-difference Γ-point phonons with their ground state (18 atoms, 72 k-points): 1.8 min on 16 vCPUs (AMD EPYC).", "Together these used 1.9 vCPU-hours."]}}